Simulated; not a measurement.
{"formula": "Ag2MnGaS4", "space_group": "I-4", "property": "relaxed structure and formation energy", "method": {"name": "r²SCAN", "program": "dft", "known_error": "On magnetic metals in our tests, it missed measured formation enthalpies by 0.08 eV per atom and volumes by 2% on average. Its competing phases and elements may have used any of our builds. Put on one zero, their energies agreed within 0.13 meV per atom in nine of ten, but about one magnetic run in fifty ended in another state."}, "notes": ["A learned potential took the relaxation's first steps, and DFT finished it. No distortion of lower symmetry was looked for, except any that an order of spins or orbitals brings, so the crystal may be unstable against one.", "The hull is built from a list of measured and predicted phases of these elements, in the same method. Most of those were relaxed by a learned potential and then loosely by DFT, which in a few left the potential's cell as it was.", "In our tests the cohesive energies of 22 transition metals missed by 0.4 eV per atom on average, and a compound carries its elements' errors in proportion.", "The states at the Fermi level are averaged over about 0.1 eV.", "A label such as Ag1 counts that element's sites, in the structure's order.", "Our list of phases has no other structure of this formula, so none was compared.", "Without a U, r²SCAN can turn an insulating sulfide or selenide with moments into a metal, as r²SCAN did GaV₄S₈ in our tests, though most such metals had no gap in HSE06 either.", "r²SCAN can give a metal moments that are too large, or that the real one lacks, and can choose the wrong order."], "caution": "Some of these results are doubtful; see the notes after them.", "structure": {"cell": {"a": 5.662, "c": 10.79}, "sites": [["Ag", "2a", 0, 0, 0], ["Ag", "2c", 0, 0.5, 0.25], ["Mn", "2b", 0, 0, 0.5], ["Ga", "2d", 0, 0.5, 0.75], ["S", "8g", 0.2181, 0.255, 0.6272]], "relaxed_in": "r²SCAN", "before_relaxation": {"source": "a calculated one from the Alexandria database", "space_group": "I-4", "cell": {"a": 5.674, "c": 10.88}, "sites": [["Ag", "2a", 0, 0, 0], ["Ag", "2c", 0, 0.5, 0.25], ["Mn", "2b", 0, 0, 0.5], ["Ga", "2d", 0, 0.5, 0.75], ["S", "8g", 0.2155, 0.2512, 0.6254]]}}, "values": {"formation_energy_eV_per_atom": -0.589, "energy_above_hull_meV_per_atom": 41, "cohesive_energy_eV_per_atom": 3.54, "band_gap_eV": 0.0, "states_at_fermi_level_per_eV_per_atom": 0.43, "unenhanced_sommerfeld_coefficient_mJ_per_K2_per_mol_of_atoms": 1.02, "density_g_per_cm3": 4.5, "volume_Å3_per_atom": 21.62, "magnetic_order": "ferromagnetic", "kind_of_order_is_decided_in_this_method": true, "net_moment_μB_per_formula_unit": 4.0, "dimensions_of_bonding": 3, "is_polar": false, "nearest_neighbours_Å": {"Ga–S": 2.28, "Mn–S": 2.34, "Ag–S": 2.52}, "neighbours": {"Ag1": "4 S at 2.52 Å [AgS₄ tetrahedron, angles 107 to 114°]", "Ag2": "4 S at 2.53 Å [AgS₄ tetrahedron, angles 106 to 117°]", "Mn": "4 S at 2.34 Å [MnS₄ tetrahedron]", "Ga": "4 S at 2.28 Å [GaS₄ tetrahedron]", "S": "1 Ga at 2.28 Å, 1 Mn at 2.34 Å and 2 Ag at 2.52 and 2.53 Å"}, "shortest_distances_of_other_pairs_Å": {"Ag–Ag": 3.91, "Ag–Mn": 3.91, "Ag–Ga": 3.91, "Mn–Ga": 3.91}, "lowest_mixture_of_other_formulas": [{"formula": "AgGaS2", "space_group": "I-42d", "share_of_atoms": 0.5, "formation_energy_eV_per_atom": -0.634, "structure_is_from": "the Materials Project"}, {"formula": "AgMn2S4", "space_group": "Fd-3m", "share_of_atoms": 0.292, "formation_energy_eV_per_atom": -0.697, "structure_is_by_analogy": true}, {"formula": "Ag2S", "space_group": "Cmcm", "share_of_atoms": 0.125, "formation_energy_eV_per_atom": -0.125, "structure_is_from": "the Materials Project"}, {"formula": "MnS", "space_group": "F-43m", "share_of_atoms": 0.083, "formation_energy_eV_per_atom": -1.12, "structure_is_from": "the Materials Project"}], "energy_above_that_mixture_meV_per_atom": 41}, "notes_on_the_results": {"notes": ["Through its 4 S, each Ag shares corners with 4 Ag (Ag–S–Ag 102°), 4 Mn and 4 Ga. Through its 4 S, Mn shares corners with 8 Ag and 4 Ga. Through its 4 S, Ga shares corners with 8 Ag and 4 Mn.", "The formation energy is relative to fcc Ag, antiferromagnetic δ-Mn (lower in r²SCAN than its usual form), α-Ga and orthorhombic S₈.", "The MnS in the mixture lies 45 meV per atom below its usual form, which is in space group Fm-3m (COD 9008675).", "The Mn ions lie on a symmetry axis and, by a rough count from the net moment, may have their d level partly filled. Uniform strains that split it led to no clearly lower state, but no run started from a Jahn–Teller distortion that alternates from ion to ion. So r²SCAN could have missed a gap that needs such a distortion, or an order of the orbitals or charges."]}, "run_times": {"relaxation_and_ground_state": ["The learned potential PET-OMat, first guess at the structure, which DFT may not use (8 atoms): 9 s on 4 vCPUs (AMD EPYC).", "r²SCAN single point, 6 runs (8 atoms, spin-polarised): from 8 s (75 k-points, light settings) to 31 s (256 k-points, light settings) on 4 vCPUs (AMD EPYC), summing to 1.8 min.", "r²SCAN single point, 7 runs (spin-polarised): from 10 s (8 atoms, 8×8×8 k-mesh, light settings) to 2.4 min (32 atoms, 128 k-points, light settings) on 16 vCPUs (AMD EPYC), summing to 5.0 min.", "r²SCAN relaxation, 2 runs (spin-polarised): 26 s (8 atoms, 245 k-points, 5 steps) and 43 s (16 atoms, 128 k-points, 4 steps) on 16 vCPUs (AMD EPYC).", "r²SCAN single point with band energies, 3 runs (8 atoms, 576 k-points, spin-polarised): from 20 s (bands at 16 k-points) to 30 s (bands at 168 k-points) on 16 vCPUs (AMD EPYC), summing to 72 s.", "Together these used 2.1 vCPU-hours."]}}